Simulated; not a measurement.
{"series": "A free film of a compound in the phase non-polar orthorhombic (Pbcn) with (100) faces, 6 layers of cations thick, at its crystal's own lattice, with 1 × (HF taken up) on each face of the cell", "what_changes": "the compound", "about": "These values are gathered from the members' own records, and the series may have further members that aren't given here. A pair of members is compared in the methods that have both. The methods disagree on it if two put it in opposite orders, each by more than any stated margin, and it's otherwise too close to tell if one is within that margin. Signs are counted likewise. A percentage is null where the mean size is within the margin. Agreement between methods doesn't show that they're right.", "quantities": [{"quantity": "the mean surface energy of its two faces, against free HF at 0 K, in J/m²", "methods_and_checks": ["Single points, in VASP unless another code is named, on r²SCAN+rVV10 structures that the learned potential PET-MAD searched, at 0 K with static nuclei. One-shot HSE06 is HSE06's energy and levels on r²SCAN+rVV10's orbitals, without self-consistency. It hasn't been checked against measurements. A search with twice the effort, from another seed, found a lower form, by over 0.02 J/m², in 3 of 34 films with an ending or moved ions that keep their phase. The largest gain was 0.09 J/m², or 8% of their mean surface energy. The records give the forms so found, but a film with no such start may have missed as much."], "members": [{"member": "HfO2", "note": "It was cut through a plane of cations, which left at least one face grooved or stepped, with its outer plane only partly filled. Its layers here are equal groups of cations in order of their heights as cut, and one may span two planes. It lies on another cut of the crystal than the one that breaks the fewest bonds, on which it ended higher or left its phase. Like films may lie on either cut, and a difference between them can be mainly due to that. The bare film that its change counts from lies on another cut of the crystal, so that change includes rearranging the film from one cut to the other. The bare film that its change counts from is only metastable, 0.37 J/m² over one that has left the phase, in r²SCAN+rVV10.", "r²SCAN+rVV10": 0.674, "r²SCAN": 0.487, "PBEsol": 0.38, "LDA": 0.445, "one-shot HSE06": 0.404, "HSE06": 0.398}, {"member": "ZrO2", "note": "ZrO2's free Pbcn crystal isn't quite a minimum in r²SCAN+rVV10. It was cut through a plane of cations, which left at least one face grooved or stepped, with its outer plane only partly filled. Its layers here are equal groups of cations in order of their heights as cut, and one may span two planes. It lies on another cut of the crystal than the one that breaks the fewest bonds, on which it ended higher or left its phase. Like films may lie on either cut, and a difference between them can be mainly due to that. The bare film that its change counts from lies on another cut of the crystal, so that change includes rearranging the film from one cut to the other. The bare film that its change counts from is only metastable, 0.59 J/m² over one that has left the phase, in r²SCAN+rVV10.", "r²SCAN+rVV10": 0.581, "r²SCAN": 0.407, "PBEsol": 0.317, "LDA": 0.386, "one-shot HSE06": 0.348, "HSE06": 0.341}, {"member": "Hf0.5Zr0.5O2", "note": "It was cut through a plane of cations, which left at least one face grooved or stepped, with its outer plane only partly filled. Its layers here are equal groups of cations in order of their heights as cut, and one may span two planes. It lies on another cut of the crystal than the one that breaks the fewest bonds, on which it ended higher or left its phase. Like films may lie on either cut, and a difference between them can be mainly due to that. The bare film that its change counts from lies on another cut of the crystal, so that change includes rearranging the film from one cut to the other. The bare film that its change counts from is only metastable, 0.41 J/m² over one that has left the phase, in r²SCAN+rVV10.", "r²SCAN+rVV10": 0.625, "r²SCAN": 0.445, "PBEsol": 0.344, "LDA": 0.412, "one-shot HSE06": 0.369, "HSE06": 0.362}], "agreement": {"margin": 0.02, "all methods": {"on_each_member's_sign": {"agree": 3, "disagree": 0}, "on_each_pair's_order": {"agree": 3, "disagree": 0}}, "r²SCAN against r²SCAN+rVV10": {"on_each_member's_sign": {"agree": 3, "disagree": 0}, "on_each_pair's_order": {"agree": 3, "disagree": 0}, "mean_difference": -0.18, "mean_absolute_difference_as_percent_of_the_mean_size": 28.8, "mean_absolute_difference_in_changes_between_members_as_percent_of_their_mean_size": 14.0}, "PBEsol against r²SCAN+rVV10": {"on_each_member's_sign": {"agree": 3, "disagree": 0}, "on_each_pair's_order": {"agree": 3, "disagree": 0}, "mean_difference": -0.28, "mean_absolute_difference_as_percent_of_the_mean_size": 44.6, "mean_absolute_difference_in_changes_between_members_as_percent_of_their_mean_size": 32.3}, "LDA against r²SCAN+rVV10": {"on_each_member's_sign": {"agree": 3, "disagree": 0}, "on_each_pair's_order": {"agree": 3, "disagree": 0}, "mean_difference": -0.212, "mean_absolute_difference_as_percent_of_the_mean_size": 33.9, "mean_absolute_difference_in_changes_between_members_as_percent_of_their_mean_size": 36.6}, "one-shot HSE06 against r²SCAN+rVV10": {"on_each_member's_sign": {"agree": 3, "disagree": 0}, "on_each_pair's_order": {"agree": 3, "disagree": 0}, "mean_difference": -0.253, "mean_absolute_difference_as_percent_of_the_mean_size": 40.4, "mean_absolute_difference_in_changes_between_members_as_percent_of_their_mean_size": 39.8}, "HSE06 against r²SCAN+rVV10": {"on_each_member's_sign": {"agree": 3, "disagree": 0}, "on_each_pair's_order": {"agree": 3, "disagree": 0}, "mean_difference": -0.26, "mean_absolute_difference_as_percent_of_the_mean_size": 41.4, "mean_absolute_difference_in_changes_between_members_as_percent_of_their_mean_size": 38.7}}}, {"quantity": "the film's energy over the compound's usual crystal, against free HF at 0 K, in meV per cation", "methods_and_checks": ["Single points, in VASP unless another code is named, on r²SCAN+rVV10 structures that the learned potential PET-MAD searched, at 0 K with static nuclei. One-shot HSE06 is HSE06's energy and levels on r²SCAN+rVV10's orbitals, without self-consistency. It hasn't been checked against measurements. A search with twice the effort, from another seed, found a lower form, by over 0.02 J/m², in 3 of 34 films with an ending or moved ions that keep their phase. The largest gain was 0.09 J/m², or 8% of their mean surface energy. The records give the forms so found, but a film with no such start may have missed as much."], "members": [{"member": "HfO2", "note": "It was cut through a plane of cations, which left at least one face grooved or stepped, with its outer plane only partly filled. Its layers here are equal groups of cations in order of their heights as cut, and one may span two planes. It lies on another cut of the crystal than the one that breaks the fewest bonds, on which it ended higher or left its phase. Like films may lie on either cut, and a difference between them can be mainly due to that. The bare film that its change counts from lies on another cut of the crystal, so that change includes rearranging the film from one cut to the other. The bare film that its change counts from is only metastable, 0.37 J/m² over one that has left the phase, in r²SCAN+rVV10.", "r²SCAN+rVV10": 328.8, "r²SCAN": 243.3, "PBEsol": 250.7, "LDA": 322.4, "one-shot HSE06": 190.3, "HSE06": 188.5}, {"member": "ZrO2", "note": "ZrO2's free Pbcn crystal isn't quite a minimum in r²SCAN+rVV10. It was cut through a plane of cations, which left at least one face grooved or stepped, with its outer plane only partly filled. Its layers here are equal groups of cations in order of their heights as cut, and one may span two planes. It lies on another cut of the crystal than the one that breaks the fewest bonds, on which it ended higher or left its phase. Like films may lie on either cut, and a difference between them can be mainly due to that. The bare film that its change counts from lies on another cut of the crystal, so that change includes rearranging the film from one cut to the other. The bare film that its change counts from is only metastable, 0.59 J/m² over one that has left the phase, in r²SCAN+rVV10.", "r²SCAN+rVV10": 318.5, "r²SCAN": 249.2, "PBEsol": 255.4, "LDA": 315.0, "one-shot HSE06": 213.9, "HSE06": 215.4}, {"member": "Hf0.5Zr0.5O2", "note": "It was cut through a plane of cations, which left at least one face grooved or stepped, with its outer plane only partly filled. Its layers here are equal groups of cations in order of their heights as cut, and one may span two planes. It lies on another cut of the crystal than the one that breaks the fewest bonds, on which it ended higher or left its phase. Like films may lie on either cut, and a difference between them can be mainly due to that. The bare film that its change counts from lies on another cut of the crystal, so that change includes rearranging the film from one cut to the other. The bare film that its change counts from is only metastable, 0.41 J/m² over one that has left the phase, in r²SCAN+rVV10.", "r²SCAN+rVV10": 324.9, "r²SCAN": 244.7, "PBEsol": 252.2, "LDA": 321.6, "one-shot HSE06": 195.9, "HSE06": 195.9}], "agreement": {"margin": 3.0, "all methods": {"on_each_member's_sign": {"agree": 3, "disagree": 0}, "on_each_pair's_order": {"agree": 0, "disagree": 3}}, "r²SCAN against r²SCAN+rVV10": {"on_each_member's_sign": {"agree": 3, "disagree": 0}, "on_each_pair's_order": {"agree": 0, "disagree": 2, "too_close_to_tell": 1}, "mean_difference": -78.3, "mean_absolute_difference_as_percent_of_the_mean_size": 24.2, "mean_absolute_difference_in_changes_between_members_as_percent_of_their_mean_size": 157.3}, "PBEsol against r²SCAN+rVV10": {"on_each_member's_sign": {"agree": 3, "disagree": 0}, "on_each_pair's_order": {"agree": 0, "disagree": 2, "too_close_to_tell": 1}, "mean_difference": -71.3, "mean_absolute_difference_as_percent_of_the_mean_size": 22.0, "mean_absolute_difference_in_changes_between_members_as_percent_of_their_mean_size": 145.6}, "LDA against r²SCAN+rVV10": {"on_each_member's_sign": {"agree": 3, "disagree": 0}, "on_each_pair's_order": {"agree": 2, "disagree": 0, "too_close_to_tell": 1}, "mean_difference": -4.4, "mean_absolute_difference_as_percent_of_the_mean_size": 1.4, "mean_absolute_difference_in_changes_between_members_as_percent_of_their_mean_size": 30.1}, "one-shot HSE06 against r²SCAN+rVV10": {"on_each_member's_sign": {"agree": 3, "disagree": 0}, "on_each_pair's_order": {"agree": 0, "disagree": 3}, "mean_difference": -124.0, "mean_absolute_difference_as_percent_of_the_mean_size": 38.3, "mean_absolute_difference_in_changes_between_members_as_percent_of_their_mean_size": 329.1}, "HSE06 against r²SCAN+rVV10": {"on_each_member's_sign": {"agree": 3, "disagree": 0}, "on_each_pair's_order": {"agree": 0, "disagree": 3}, "mean_difference": -124.0, "mean_absolute_difference_as_percent_of_the_mean_size": 38.3, "mean_absolute_difference_in_changes_between_members_as_percent_of_their_mean_size": 361.2}}}, {"quantity": "the film's gap, in eV", "methods_and_checks": ["Single points, in VASP unless another code is named, on r²SCAN+rVV10 structures that the learned potential PET-MAD searched, at 0 K with static nuclei. One-shot HSE06 is HSE06's energy and levels on r²SCAN+rVV10's orbitals, without self-consistency. The crystals' ionisation energies in HSE06, one-shot or self-consistent, against 9 from photoemission on oxides and GaN: 7% off on average (our mark is 10%), and 3 are too large in size; the changes between them are 71% off (mark 50%), and 24 of 27 go the right way. This missed our marks. A search with twice the effort, from another seed, found a lower form, by over 0.02 J/m², in 3 of 34 films with an ending or moved ions that keep their phase. The largest gain was 0.09 J/m², or 8% of their mean surface energy. The records give the forms so found, but a film with no such start may have missed as much. With hydrogen on the faces, the levels depend on which of several nearly tied arrangements is lowest. In 33 of our first 94 watered films with several forms, those within 0.1 eV of each other differed by over 0.5 eV in the vacuum's step, and by up to 1.9 eV, or 30% of an ionisation energy. One-shot gaps are wider than self-consistent ones by 10% in TiO2, 32% in CeO2, and within 5% of them in our other compounds that had both."], "members": [{"member": "HfO2", "note": "It was cut through a plane of cations, which left at least one face grooved or stepped, with its outer plane only partly filled. Its layers here are equal groups of cations in order of their heights as cut, and one may span two planes. It lies on another cut of the crystal than the one that breaks the fewest bonds, on which it ended higher or left its phase. Like films may lie on either cut, and a difference between them can be mainly due to that. The bare film that its change counts from lies on another cut of the crystal, so that change includes rearranging the film from one cut to the other. The bare film that its change counts from is only metastable, 0.37 J/m² over one that has left the phase, in r²SCAN+rVV10.", "r²SCAN+rVV10": 5.38, "one-shot HSE06": 6.62, "HSE06": 6.5}, {"member": "ZrO2", "note": "ZrO2's free Pbcn crystal isn't quite a minimum in r²SCAN+rVV10. It was cut through a plane of cations, which left at least one face grooved or stepped, with its outer plane only partly filled. Its layers here are equal groups of cations in order of their heights as cut, and one may span two planes. It lies on another cut of the crystal than the one that breaks the fewest bonds, on which it ended higher or left its phase. Like films may lie on either cut, and a difference between them can be mainly due to that. The bare film that its change counts from lies on another cut of the crystal, so that change includes rearranging the film from one cut to the other. The bare film that its change counts from is only metastable, 0.59 J/m² over one that has left the phase, in r²SCAN+rVV10.", "r²SCAN+rVV10": 4.73, "one-shot HSE06": 5.96, "HSE06": 5.87}, {"member": "Hf0.5Zr0.5O2", "note": "It was cut through a plane of cations, which left at least one face grooved or stepped, with its outer plane only partly filled. Its layers here are equal groups of cations in order of their heights as cut, and one may span two planes. It lies on another cut of the crystal than the one that breaks the fewest bonds, on which it ended higher or left its phase. Like films may lie on either cut, and a difference between them can be mainly due to that. The bare film that its change counts from lies on another cut of the crystal, so that change includes rearranging the film from one cut to the other. The bare film that its change counts from is only metastable, 0.41 J/m² over one that has left the phase, in r²SCAN+rVV10.", "r²SCAN+rVV10": 4.99, "one-shot HSE06": 6.25, "HSE06": 6.15}], "agreement": {"margin": 0.05, "all methods": {"on_each_member's_sign": {"agree": 3, "disagree": 0}, "on_each_pair's_order": {"agree": 3, "disagree": 0}}, "one-shot HSE06 against r²SCAN+rVV10": {"on_each_member's_sign": {"agree": 3, "disagree": 0}, "on_each_pair's_order": {"agree": 3, "disagree": 0}, "mean_difference": 1.24, "mean_absolute_difference_as_percent_of_the_mean_size": 24.7, "mean_absolute_difference_in_changes_between_members_as_percent_of_their_mean_size": 4.6}, "HSE06 against r²SCAN+rVV10": {"on_each_member's_sign": {"agree": 3, "disagree": 0}, "on_each_pair's_order": {"agree": 3, "disagree": 0}, "mean_difference": 1.14, "mean_absolute_difference_as_percent_of_the_mean_size": 22.6, "mean_absolute_difference_in_changes_between_members_as_percent_of_their_mean_size": 6.2}}}, {"quantity": "the crystal's ionisation energy through the film's faces, as their mean, in eV", "methods_and_checks": ["Single points, in VASP unless another code is named, on r²SCAN+rVV10 structures that the learned potential PET-MAD searched, at 0 K with static nuclei. One-shot HSE06 is HSE06's energy and levels on r²SCAN+rVV10's orbitals, without self-consistency. The crystals' ionisation energies in HSE06, one-shot or self-consistent, against 9 from photoemission on oxides and GaN: 7% off on average (our mark is 10%), and 3 are too large in size; the changes between them are 71% off (mark 50%), and 24 of 27 go the right way. This missed our marks. A search with twice the effort, from another seed, found a lower form, by over 0.02 J/m², in 3 of 34 films with an ending or moved ions that keep their phase. The largest gain was 0.09 J/m², or 8% of their mean surface energy. The records give the forms so found, but a film with no such start may have missed as much. With hydrogen on the faces, the levels depend on which of several nearly tied arrangements is lowest. In 33 of our first 94 watered films with several forms, those within 0.1 eV of each other differed by over 0.5 eV in the vacuum's step, and by up to 1.9 eV, or 30% of an ionisation energy. One-shot gaps are wider than self-consistent ones by 10% in TiO2, 32% in CeO2, and within 5% of them in our other compounds that had both."], "members": [{"member": "HfO2", "note": "It was cut through a plane of cations, which left at least one face grooved or stepped, with its outer plane only partly filled. Its layers here are equal groups of cations in order of their heights as cut, and one may span two planes. It lies on another cut of the crystal than the one that breaks the fewest bonds, on which it ended higher or left its phase. Like films may lie on either cut, and a difference between them can be mainly due to that. The bare film that its change counts from lies on another cut of the crystal, so that change includes rearranging the film from one cut to the other. The bare film that its change counts from is only metastable, 0.37 J/m² over one that has left the phase, in r²SCAN+rVV10.", "r²SCAN+rVV10": 8.7, "one-shot HSE06": 9.44, "HSE06": 9.5}, {"member": "ZrO2", "note": "ZrO2's free Pbcn crystal isn't quite a minimum in r²SCAN+rVV10. It was cut through a plane of cations, which left at least one face grooved or stepped, with its outer plane only partly filled. Its layers here are equal groups of cations in order of their heights as cut, and one may span two planes. It lies on another cut of the crystal than the one that breaks the fewest bonds, on which it ended higher or left its phase. Like films may lie on either cut, and a difference between them can be mainly due to that. The bare film that its change counts from lies on another cut of the crystal, so that change includes rearranging the film from one cut to the other. The bare film that its change counts from is only metastable, 0.59 J/m² over one that has left the phase, in r²SCAN+rVV10.", "r²SCAN+rVV10": 8.33, "one-shot HSE06": 9.09, "HSE06": 9.13}, {"member": "Hf0.5Zr0.5O2", "note": "It was cut through a plane of cations, which left at least one face grooved or stepped, with its outer plane only partly filled. Its layers here are equal groups of cations in order of their heights as cut, and one may span two planes. It lies on another cut of the crystal than the one that breaks the fewest bonds, on which it ended higher or left its phase. Like films may lie on either cut, and a difference between them can be mainly due to that. The bare film that its change counts from lies on another cut of the crystal, so that change includes rearranging the film from one cut to the other. The bare film that its change counts from is only metastable, 0.41 J/m² over one that has left the phase, in r²SCAN+rVV10.", "r²SCAN+rVV10": 8.62, "one-shot HSE06": 9.37, "HSE06": 9.43}], "agreement": {"margin": 0.05, "all methods": {"on_each_member's_sign": {"agree": 3, "disagree": 0}, "on_each_pair's_order": {"agree": 3, "disagree": 0}}, "one-shot HSE06 against r²SCAN+rVV10": {"on_each_member's_sign": {"agree": 3, "disagree": 0}, "on_each_pair's_order": {"agree": 3, "disagree": 0}, "mean_difference": 0.75, "mean_absolute_difference_as_percent_of_the_mean_size": 8.8, "mean_absolute_difference_in_changes_between_members_as_percent_of_their_mean_size": 5.4}, "HSE06 against r²SCAN+rVV10": {"on_each_member's_sign": {"agree": 3, "disagree": 0}, "on_each_pair's_order": {"agree": 3, "disagree": 0}, "mean_difference": 0.803, "mean_absolute_difference_as_percent_of_the_mean_size": 9.4, "mean_absolute_difference_in_changes_between_members_as_percent_of_their_mean_size": 2.7}}}, {"quantity": "the energy of the change from the bare film, against free HF at 0 K, in eV for each (HF taken up)", "methods_and_checks": ["Single points, in VASP unless another code is named, on r²SCAN+rVV10 structures that the learned potential PET-MAD searched, at 0 K with static nuclei. One-shot HSE06 is HSE06's energy and levels on r²SCAN+rVV10's orbitals, without self-consistency. It hasn't been checked against measurements. A search with twice the effort, from another seed, found a lower form, by over 0.02 J/m², in 3 of 34 films with an ending or moved ions that keep their phase. The largest gain was 0.09 J/m², or 8% of their mean surface energy. The records give the forms so found, but a film with no such start may have missed as much."], "members": [{"member": "HfO2", "note": "It was cut through a plane of cations, which left at least one face grooved or stepped, with its outer plane only partly filled. Its layers here are equal groups of cations in order of their heights as cut, and one may span two planes. It lies on another cut of the crystal than the one that breaks the fewest bonds, on which it ended higher or left its phase. Like films may lie on either cut, and a difference between them can be mainly due to that. The bare film that its change counts from lies on another cut of the crystal, so that change includes rearranging the film from one cut to the other. The bare film that its change counts from is only metastable, 0.37 J/m² over one that has left the phase, in r²SCAN+rVV10.", "r²SCAN+rVV10": -3.101, "r²SCAN": -3.019, "PBEsol": -2.875, "LDA": -3.116, "one-shot HSE06": -2.864, "HSE06": -2.86}, {"member": "ZrO2", "note": "ZrO2's free Pbcn crystal isn't quite a minimum in r²SCAN+rVV10. It was cut through a plane of cations, which left at least one face grooved or stepped, with its outer plane only partly filled. Its layers here are equal groups of cations in order of their heights as cut, and one may span two planes. It lies on another cut of the crystal than the one that breaks the fewest bonds, on which it ended higher or left its phase. Like films may lie on either cut, and a difference between them can be mainly due to that. The bare film that its change counts from lies on another cut of the crystal, so that change includes rearranging the film from one cut to the other. The bare film that its change counts from is only metastable, 0.59 J/m² over one that has left the phase, in r²SCAN+rVV10.", "r²SCAN+rVV10": -3.055, "r²SCAN": -2.985, "PBEsol": -2.856, "LDA": -3.175, "one-shot HSE06": -3.026, "HSE06": -3.016}, {"member": "Hf0.5Zr0.5O2", "note": "It was cut through a plane of cations, which left at least one face grooved or stepped, with its outer plane only partly filled. Its layers here are equal groups of cations in order of their heights as cut, and one may span two planes. It lies on another cut of the crystal than the one that breaks the fewest bonds, on which it ended higher or left its phase. Like films may lie on either cut, and a difference between them can be mainly due to that. The bare film that its change counts from lies on another cut of the crystal, so that change includes rearranging the film from one cut to the other. The bare film that its change counts from is only metastable, 0.41 J/m² over one that has left the phase, in r²SCAN+rVV10.", "r²SCAN+rVV10": -3.022, "r²SCAN": -2.943, "PBEsol": -2.805, "LDA": -3.049, "one-shot HSE06": -2.81, "HSE06": -2.81}], "agreement": {"margin": 0.03, "all methods": {"on_each_member's_sign": {"agree": 3, "disagree": 0}, "on_each_pair's_order": {"agree": 2, "disagree": 1}}, "r²SCAN against r²SCAN+rVV10": {"on_each_member's_sign": {"agree": 3, "disagree": 0}, "on_each_pair's_order": {"agree": 3, "disagree": 0}, "mean_difference": 0.077, "mean_absolute_difference_as_percent_of_the_mean_size": 2.5, "mean_absolute_difference_in_changes_between_members_as_percent_of_their_mean_size": 15.2}, "PBEsol against r²SCAN+rVV10": {"on_each_member's_sign": {"agree": 3, "disagree": 0}, "on_each_pair's_order": {"agree": 2, "disagree": 0, "too_close_to_tell": 1}, "mean_difference": 0.214, "mean_absolute_difference_as_percent_of_the_mean_size": 7.0, "mean_absolute_difference_in_changes_between_members_as_percent_of_their_mean_size": 34.2}, "LDA against r²SCAN+rVV10": {"on_each_member's_sign": {"agree": 3, "disagree": 0}, "on_each_pair's_order": {"agree": 2, "disagree": 1}, "mean_difference": -0.054, "mean_absolute_difference_as_percent_of_the_mean_size": 1.8, "mean_absolute_difference_in_changes_between_members_as_percent_of_their_mean_size": 132.9}, "one-shot HSE06 against r²SCAN+rVV10": {"on_each_member's_sign": {"agree": 3, "disagree": 0}, "on_each_pair's_order": {"agree": 2, "disagree": 1}, "mean_difference": 0.159, "mean_absolute_difference_as_percent_of_the_mean_size": 5.2, "mean_absolute_difference_in_changes_between_members_as_percent_of_their_mean_size": 263.3}, "HSE06 against r²SCAN+rVV10": {"on_each_member's_sign": {"agree": 3, "disagree": 0}, "on_each_pair's_order": {"agree": 2, "disagree": 1}, "mean_difference": 0.164, "mean_absolute_difference_as_percent_of_the_mean_size": 5.4, "mean_absolute_difference_in_changes_between_members_as_percent_of_their_mean_size": 255.7}}}, {"quantity": "the mean surface stress, in N/m", "methods_and_checks": ["Single points, in VASP unless another code is named, on r²SCAN+rVV10 structures that the learned potential PET-MAD searched, at 0 K with static nuclei. One-shot HSE06 is HSE06's energy and levels on r²SCAN+rVV10's orbitals, without self-consistency. It hasn't been checked against measurements. A search with twice the effort, from another seed, found a lower form, by over 0.02 J/m², in 3 of 34 films with an ending or moved ions that keep their phase. The largest gain was 0.09 J/m², or 8% of their mean surface energy. The records give the forms so found, but a film with no such start may have missed as much."], "members": [{"member": "HfO2", "note": "It was cut through a plane of cations, which left at least one face grooved or stepped, with its outer plane only partly filled. Its layers here are equal groups of cations in order of their heights as cut, and one may span two planes. It lies on another cut of the crystal than the one that breaks the fewest bonds, on which it ended higher or left its phase. Like films may lie on either cut, and a difference between them can be mainly due to that. The bare film that its change counts from lies on another cut of the crystal, so that change includes rearranging the film from one cut to the other. The bare film that its change counts from is only metastable, 0.37 J/m² over one that has left the phase, in r²SCAN+rVV10.", "r²SCAN+rVV10": -0.26}, {"member": "ZrO2", "note": "ZrO2's free Pbcn crystal isn't quite a minimum in r²SCAN+rVV10. It was cut through a plane of cations, which left at least one face grooved or stepped, with its outer plane only partly filled. Its layers here are equal groups of cations in order of their heights as cut, and one may span two planes. It lies on another cut of the crystal than the one that breaks the fewest bonds, on which it ended higher or left its phase. Like films may lie on either cut, and a difference between them can be mainly due to that. The bare film that its change counts from lies on another cut of the crystal, so that change includes rearranging the film from one cut to the other. The bare film that its change counts from is only metastable, 0.59 J/m² over one that has left the phase, in r²SCAN+rVV10.", "r²SCAN+rVV10": 0.37}, {"member": "Hf0.5Zr0.5O2", "note": "It was cut through a plane of cations, which left at least one face grooved or stepped, with its outer plane only partly filled. Its layers here are equal groups of cations in order of their heights as cut, and one may span two planes. It lies on another cut of the crystal than the one that breaks the fewest bonds, on which it ended higher or left its phase. Like films may lie on either cut, and a difference between them can be mainly due to that. The bare film that its change counts from lies on another cut of the crystal, so that change includes rearranging the film from one cut to the other. The bare film that its change counts from is only metastable, 0.41 J/m² over one that has left the phase, in r²SCAN+rVV10.", "r²SCAN+rVV10": -0.21}]}]}